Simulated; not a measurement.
{"property": "core-level binding energies and their shifts (XPS)", "surface": "bare Au(111)", "species": "What this step leaves on the surface.", "step": "Dissociative adsorption, on bare Au(111): SiMe₃(NMe₂) dissociates at its bond to NMe₂", "equation": "SiMe₃(NMe₂) → SiMe₃* + NMe₂*", "notation": "A star marks what is bound to the surface. Me is methyl and NMe₂ is dimethylamido.", "molecules": ["SiMe₃(NMe₂), (dimethylamino)trimethylsilane (DMATMS)"], "structure_from": "r²SCAN+rVV10 in our DFT code relaxed it, after a search with a learned potential. In that functional the step's energy is +0.11 eV, where a negative one is downhill. That doesn't show that the step occurs, and the product may have lower forms.", "series": ["Core levels after a step on several surfaces: SiMe₃(NMe₂) dissociates at its bond to NMe₂, changing the surface"], "slab": "The slab was cut from the bulk crystal, with 4 atomic layers. The lowest 2 are held at the bulk's places. Here its cell has 64 Au, Si, 5 C, 15 H and N in all, on 1.16 nm², which makes 0.86 of the added species per nm². The slab lacks the real face's herringbone reconstruction.", "definition": "A binding energy is the energy that takes one electron out of that atom's core shell, with the other electrons relaxed and the nuclei held, as in the main line of an X-ray photoelectron spectrum (XPS). It counts from the Fermi level. For a shift from a gas, the clean face's work function is added. A shift is this line less the other, so that a positive one is a higher binding energy. Its initial-state part is the change in the depth of the shell's Kohn–Sham level without a hole, and its final-state part is the rest, which is negative where the hole is better screened. Satellites, multiplets and vibrations are left out.", "method": "Plane-wave PAW DFT in VASP 6.6.1, in r²SCAN, RPBE and PBEsol, all on that one structure, with a cutoff of 450 eV, real-space projectors, Gaussian smearing of 0.15 eV, a shifted 4×4 mesh, and the Coulomb kernel cut off across the vacuum. The PAW files are Au, Si_GW, C, H and N_GW. Each energy is the difference of two self-consistent total energies, with and without the hole (ΔSCF). The hole is spherical and has no spin, and the rest of the core is frozen. The runs have no spin. The electron goes to the Fermi level. Our own classical correction, for a charge and its mirror image with the calculated dipole, takes out the repulsion of the hole's periodic images. Charges are Bader's, from critic2, and count the hole's own. They're only a rough guide to a shift, since a hole makes its atom's basin swell, and the border between two atoms of one element moves easily. So a species' gain of Bader electrons overstates what the hole draws from the slab, most of all where its atom is bonded to the surface. A bond here is a distance within about 0.4 Å of the sum of two covalent radii. For H that is 0.3 Å, so a line's fragment may be named without an H that bridges to the surface.", "scale": "The calculation gives only differences, so each functional is made to match one measured line of each element, which no shift depends on: Si 2p3/2 at 107.1 eV in SiH4 gas (our estimate from the 107.3 eV that Ozaki et al., 2016 give for Si 2p, which we take for the doublet's centre); N 1s at 405.52 eV in NH3 gas (as given by Jana and Herbert, 2023); C 1s at 290.84 eV in CH4 gas (as given by Wang and Chong, 2025); Au 4f7/2 at 84 eV from the Fermi level in gold (as given by the X-Ray Data Booklet).", "known_errors": "Our lab check was on faces of metals, clean and with atoms or small molecules. r²SCAN missed 19 measured shifts of the substrate's own top atoms by 0.07 eV on average, or 20% of their mean size (RPBE by 0.06 eV and PBEsol by 0.06 eV), and by 0.1 at most, and had the right sign in 15 of the 15 of 0.2 eV or more. It missed 34 binding energies by 0.20 eV on average, or 0.05% (RPBE by 0.26 eV and PBEsol by 0.27 eV), and by 0.7 at most. In a change of those from one species or surface to another it missed by 0.29 eV, or 23% of the changes' mean size. That met our own marks. It had no case like this one, with such a species on this sort of substrate, so these values' errors may be larger. On the molecules by which we chose the PAW files, r²SCAN's shifts differed on average from those of all-electron PySCF, whose whole core relaxes, by 0.18 eV for Si (7%; 6 molecules; 0.11 eV in the final-state part alone), 0.04 eV for N (1%; 8 molecules; 0.02 eV in the final-state part alone), 0.05 eV for C (1%; 10 molecules; 0.03 eV in the final-state part alone) and 0.02 eV for Au (3%; 3 molecules; 0.05 eV in the final-state part alone). In tests on Al, Cu or Ru, a line moved by 0.02 eV on average and 0.07 at most with the holes twice as far apart, at the same coverage (6 holes, in PBEsol); by 0.01 eV on average and 0.02 at most with a finer k-mesh (6 holes, in PBEsol); by 0.04 eV on average and 0.14 at most with a cutoff of 600 eV and exact projectors (6 holes, in r²SCAN). At the top of a tall species the holes' distance moved one by 0.11 eV. No thicker slab of a metal was tested. No shift of a surface species from a free molecule was checked against measurements, and such a one also has the error of the face's vacuum level. The lines are for this coverage, and include the field of the species in the other cells. In three PBEsol tests outside metals, a quarter of the coverage moved a line by 0.14 to 0.37 eV, or 14 to 27% of the species' change to the vacuum level. A line also depends on its structure: bonds 0.02 Å shorter moved one molecule's Hf 4f by 0.22 eV.", "substrate": {"about": "Its own lines are of a hole in a supercell of 64 atoms of the bulk crystal, at the slab's calculated lattice. The scales' crystals have lattices of their own, so even a pure metal's line can differ a little from the one that sets its scale.", "binding_energy_eV": {"Au 4f7/2": {"r²SCAN": 83.94, "RPBE": 83.94, "PBEsol": 83.94}}, "clean_face's_work_function_eV": {"r²SCAN": 5.2, "RPBE": 4.98, "PBEsol": 5.29}, "work_function_with_the_species_in_r²SCAN_eV": 4.28}, "lines": [{"line": "Si 2p3/2", "atom": "Si1", "which_is": "Si in C3H9Si, bonded to 3 C, and to Au of the surface", "atoms_like_it_with_itself": 1, "bond_lengths_ang": {"C": [1.87, 1.87, 1.87], "surface Au": [2.4]}, "height_over_the_clean_face's_outermost_heavy_atom_ang": 2.6, "binding_energy_eV": {"r²SCAN": 99.4, "RPBE": 99.43, "PBEsol": 99.45}, "shifts": [{"from": "free SiMe3(NMe2)'s Si bonded to N and 3 C", "eV": {"r²SCAN": -1.26, "RPBE": -1.38, "PBEsol": -1.11}, "initial-state_part_in_r²SCAN_eV": 1.5, "final-state_part_in_r²SCAN_eV": -2.76}], "in_r²SCAN": {"bader_charge_without_and_with_the_hole_e": [2.56, 1.47], "species'_gain_of_bader_electrons_with_the_hole": 1.09, "correction_for_the_hole's_images_already_included_eV": -0.03}}, {"line": "N 1s", "atom": "N2", "which_is": "N in C2H6N, bonded to 2 C, and to 2 Au of the surface", "atoms_like_it_with_itself": 1, "bond_lengths_ang": {"C": [1.46, 1.46], "surface Au": [2.22, 2.27]}, "height_over_the_clean_face's_outermost_heavy_atom_ang": 1.8, "binding_energy_eV": {"r²SCAN": 397.34, "RPBE": 397.45, "PBEsol": 397.64}, "shifts": [{"from": "free SiMe3(NMe2)'s N bonded to 2 C and Si", "eV": {"r²SCAN": -1.19, "RPBE": -1.27, "PBEsol": -0.96}, "initial-state_part_in_r²SCAN_eV": 2.51, "final-state_part_in_r²SCAN_eV": -3.7}], "in_r²SCAN": {"bader_charge_without_and_with_the_hole_e": [-1.01, -1.09], "species'_gain_of_bader_electrons_with_the_hole": 0.74, "correction_for_the_hole's_images_already_included_eV": -0.01}}, {"line": "C 1s", "atom": "C3", "which_is": "C in C2H6N, bonded to 3 H and N", "atoms_like_it_with_itself": 2, "bond_lengths_ang": {"H": [1.1, 1.1, 1.1], "N": [1.46]}, "height_over_the_clean_face's_outermost_heavy_atom_ang": 2.7, "binding_energy_eV": {"r²SCAN": 284.69, "RPBE": 284.73, "PBEsol": 284.67}, "shifts": [{"from": "free SiMe3(NMe2)'s C bonded to 3 H and N", "eV": {"r²SCAN": -1.27, "RPBE": -1.38, "PBEsol": -1.18}, "initial-state_part_in_r²SCAN_eV": 1.15, "final-state_part_in_r²SCAN_eV": -2.42}], "in_r²SCAN": {"bader_charge_without_and_with_the_hole_e": [0.37, -0.75], "species'_gain_of_bader_electrons_with_the_hole": 0.55, "correction_for_the_hole's_images_already_included_eV": -0.03}}, {"line": "C 1s", "atom": "C4", "which_is": "C in C3H9Si, bonded to 3 H and Si", "atoms_like_it_with_itself": 3, "bond_lengths_ang": {"H": [1.09, 1.09, 1.1], "Si": [1.87]}, "height_over_the_clean_face's_outermost_heavy_atom_ang": 3.3, "binding_energy_eV": {"r²SCAN": 283.56, "RPBE": 283.63, "PBEsol": 283.55}, "shifts": [{"from": "free SiMe3(NMe2)'s C bonded to 3 H and Si", "eV": {"r²SCAN": -0.92, "RPBE": -1.05, "PBEsol": -0.89}, "initial-state_part_in_r²SCAN_eV": 1.11, "final-state_part_in_r²SCAN_eV": -2.03}], "in_r²SCAN": {"bader_charge_without_and_with_the_hole_e": [-0.73, -1.41], "species'_gain_of_bader_electrons_with_the_hole": 0.58, "correction_for_the_hole's_images_already_included_eV": -0.08}}, {"line": "Au 4f7/2", "atom": "Au5", "which_is": "surface Au bonded to 9 Au, and to N of the species", "atoms_like_it_with_itself": 2, "bond_lengths_ang": {"Au": "2.89 to 3.10", "species N": [2.27]}, "height_over_the_clean_face's_outermost_heavy_atom_ang": 0.2, "binding_energy_eV": {"r²SCAN": 83.45, "RPBE": 83.47, "PBEsol": 83.49}, "shifts": [{"from": "the substrate's own line", "eV": {"r²SCAN": -0.49, "RPBE": -0.47, "PBEsol": -0.45}, "initial-state_part_in_r²SCAN_eV": -0.38, "final-state_part_in_r²SCAN_eV": -0.11}], "in_r²SCAN": {"bader_charge_without_and_with_the_hole_e": [0.1, 0.43], "range_of_the_like_atoms'_initial-state_shifts_from_this_one_eV": [0.0, 0.13], "correction_for_the_hole's_images_already_included_eV": 0.0}}, {"line": "Au 4f7/2", "atom": "Au6", "which_is": "surface Au bonded to 9 Au, and to Si of the species", "atoms_like_it_with_itself": 1, "bond_lengths_ang": {"Au": "2.86 to 3.07", "species Si": [2.4]}, "height_over_the_clean_face's_outermost_heavy_atom_ang": 0.2, "binding_energy_eV": {"r²SCAN": 84.19, "RPBE": 84.18, "PBEsol": 84.17}, "shifts": [{"from": "the substrate's own line", "eV": {"r²SCAN": 0.25, "RPBE": 0.24, "PBEsol": 0.23}, "initial-state_part_in_r²SCAN_eV": 0.42, "final-state_part_in_r²SCAN_eV": -0.17}], "in_r²SCAN": {"bader_charge_without_and_with_the_hole_e": [-0.43, -0.08], "correction_for_the_hole's_images_already_included_eV": 0.0}}], "agreement_of_the_functionals": {"shifts_whose_sign_they_agree_on": 6, "shifts_whose_sign_they_disagree_on": 0, "their_mean_span": "0.17 eV, or 18% of the shifts' mean size"}, "clean_face's_top_atoms'_binding_energies_in_r²SCAN_eV": ["Au bonded to 9 Au, 0.0 Å deep: 83.49", "Au bonded to 12 Au, 2.4 Å deep: 83.83"], "structure": {"about": "In Å, with z along the outward normal. The atoms with lines are numbered, and the rest of the species and the slab's nearest atoms follow.", "cell_ang": [[11.597, 0.0, 0.0], [-5.799, 10.044, 0.0], [0.0, 0.0, 22.0]], "atoms": ["Si1 0.00 0.00 0.00", "N2 -2.36 4.11 -0.79", "C3 -3.39 3.58 0.10", "C4 0.86 1.53 0.67", "Au5 -1.59 2.71 -2.40", "Au6 -0.12 0.22 -2.39", "C -1.75 -0.09 0.66", "H -2.24 -1.02 0.34", "H -1.73 -0.07 1.75", "H -2.37 0.74 0.30", "C 0.93 -1.51 0.61", "H 0.93 -1.49 1.71", "H 1.97 -1.51 0.28", "H 0.46 -2.44 0.28", "H 1.91 1.55 0.36", "H 0.82 1.52 1.76", "H 0.39 2.44 0.30", "C -1.39 4.80 0.06", "H -4.14 3.00 -0.46", "H -3.92 4.39 0.62", "H -2.95 2.92 0.85", "H -0.55 5.19 -0.52", "H -0.99 4.12 0.83", "H -1.86 5.65 0.58", "Au -3.14 5.32 -2.48", "Au -0.01 5.35 -2.73", "Au -4.63 2.69 -2.73", "Au 1.31 -2.24 -2.61", "Au -1.59 -2.26 -2.57", "Au -1.53 1.14 -4.84", "Au 2.77 0.25 -2.57", "Au -3.09 0.24 -2.59", "Au 1.32 2.79 -2.61", "Au -3.00 3.60 -4.92", "Au -0.12 -1.38 -4.98", "Au 1.32 1.09 -4.96", "Au -0.14 3.60 -4.96", "Au 4.22 -2.25 -2.62"]}, "run_times": ["the ground state of a slab in VASP, in PBEsol and then RPBE and then r²SCAN (86 atoms): 2,027 s on 16 vCPUs (AMD EPYC).", "a core hole of a slab in VASP, in PBEsol and then RPBE and then r²SCAN, 6 runs (86 atoms): 1,669 to 2,469 s each on 16 vCPUs (AMD EPYC, Intel Xeon)."]}